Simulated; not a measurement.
{"material": "amorphous SiO₂/largely crystalline HfO₂ with an oxide layer of 50% Ga and 50% Sn, at 3.6×10¹⁴ cations/cm²", "family": "thinner and thicker dipole layers between amorphous silica and largely crystalline hafnia", "design": {"dopant": "Sn", "codopant": "Ga", "share": 50, "cations": 4}, "added_cations_1e14_per_cm2": {"Ga": 1.81, "Sn": 1.81}, "method": "Learned potentials made this structure. NEP89 quenched the two films, and PET-MAD relaxed them, and then, with every mass set to 25 u, melted the middle of the stack at 5000 K, held it at 3200 K for 4.5 ps, cooled it to 1400 K in 9 ps and then to 100 K, and relaxed it. r²SCAN at 500 eV (PAW, Γ point, dipole correction) then relaxed it for up to 12 steps, towards 0.12 eV/Å. Atoms tagged 0 stayed where the potentials put them, and those tagged 2 moved as one body. The undoped stacks' and crystalline oxides' values were calculated beforehand in the DFT code, with the same PAW files. A threshold shift is the vacuum step of a blank, which is the same stack with a layer of HfO₂, less this stack's. The blank's layer has as many cations as this one. What HSE06 adds to the blank is taken from a blank with eight. No cell was tested for whether bonds still join the silica to the hafnia.", "check_against_measurements": "At this dose the method failed its check. With La, Al and Y, mean shifts from the blank were 0.165 V off, where predicting no shift gives 0.166, though the three came out in the measured order. From the stack with no layer, which wasn't the check's zero, they were 0.05 V off. The measured values were interpolated or scaled from other doses, and the other elements and quantities are unchecked at this one. No measured shift was compared for Ga. No measured shift was compared for Sn.", "limits": "There is no silicon channel, gate metal or fixed charge, and the layer was put at the interface by hand. The potentials have no explicit long-range electrostatics. PET-MAD's energies favour large dipoles more than r²SCAN's do, so it probably exaggerates differences between layers. The slab's free faces can set its gap. The melt's height is fixed by an assumed volume for each oxide, which the added thickness mostly repeats.", "note": "This is one small glass. Its step scatters from glass to glass by 0.6 to 1.2 V, depending on the layer, so only the mean of many is a prediction. A state's shares are as the DFT code divides it among the atoms, and another division would give other shares.", "zero_of_the_shifts": "The blank only adds HfO₂ to HfO₂, which should shift nothing, yet its vacuum step lies 0.21 ± 0.05 V from that of the stack with no layer, for an unknown cause. So the zero of these shifts is unsure by about that much, and those from the blank were mostly more negative than the measured ones.", "threshold_shift_of_all_cells_V": {"mean": 0.028, "standard_error": 0.079, "cells": 119, "mean_from_the_stack_with_no_layer": 0.277}, "r2SCAN": {"vacuum_step_hafnia_less_silica_eV": -1.748, "slab_gap_eV": 3.525, "highest_filled_state_shares": {"O": 0.94, "Si": 0.01, "Hf": 0.04, "Ga": 0.01, "Sn": 0.0}, "lowest_empty_state_shares": {"O": 0.56, "Si": 0.01, "Hf": 0.15, "Ga": 0.03, "Sn": 0.26}, "threshold_shift_V": -0.243, "largest_force_left_eV_per_angstrom": 0.07, "dopants": {"Ga": {"effective_coordination_number": 3.77, "oxygen_bond_angstrom": 1.865, "share_of_its_oxygens_on_Si": 0.43, "share_of_its_oxygens_on_Hf": 0.43}, "Sn": {"effective_coordination_number": 4.9, "oxygen_bond_angstrom": 2.024, "share_of_its_oxygens_on_Si": 0.1, "share_of_its_oxygens_on_Hf": 0.9}}, "Si_O_Si_bridges": 43, "oxygens_on_one_Si": 10, "O_O_bonds": 0}, "structure_from_the_learned_potentials": {"cell_angstrom": [10.5, 10.5, 28.0], "elements": "O O O Si O O O Si Si Si O O O O Si O O O O O O O O O O Si Si O O O Si Si O Si O O Si O O O Si Si Si O Si O O Si O O O O O O O O Si O Si O O Si Si O Si O Si Si O Si O O O Hf O O Hf O O Hf O O O Hf O O Hf Hf Hf O O Hf Hf O O O Hf Hf O O O O O O O Hf O Hf Hf Hf O O O O O O O Hf O O Hf O O Hf O Hf O O O Hf Hf O Hf O O O O O O O O Hf Hf O Ga O O Sn O O O O Ga O Sn", "tags": "10011101101011011000001010011010111000100000101001110010001011000011011122122111111212222111221121222212211112121222111122112111111121211222212111111111111", "positions_angstrom": [[4.937, 3.624, 13.339], [8.244, 7.063, 5.258], [1.873, 1.411, 7.077], [0.208, 1.723, 12.097], [1.132, 2.283, 13.292], [2.316, 6.374, 10.273], [1.326, 9.439, 7.347], [7.654, 5.496, 11.374], [9.804, 2.769, 9.621], [7.905, 9.722, 8.554], [5.089, 3.681, 10.616], [9.821, 8.393, 6.536], [8.723, 6.486, 12.026], [9.17, 1.84, 12.628], [4.308, 3.884, 6.467], [0.651, 8.261, 11.677], [6.138, 5.732, 11.975], [9.495, 9.501, 8.883], [7.973, 9.884, 5.343], [5.726, 4.216, 5.743], [7.394, 2.097, 5.611], [3.8, 10.243, 7.572], [6.78, 1.182, 11.845], [7.485, 3.846, 7.66], [7.504, 5.656, 9.72], [7.238, 3.66, 6.047], [0.405, 1.994, 6.827], [0.392, 2.658, 10.793], [7.759, 3.878, 11.779], [1.698, 5.361, 7.814], [4.22, 9.819, 13.095], [2.68, 9.256, 8.194], [2.599, 3.866, 10.141], [1.59, 9.508, 11.279], [8.457, 2.019, 10.107], [7.784, 0.582, 7.673], [1.443, 4.853, 6.283], [3.001, 4.612, 5.772], [0.21, 3.376, 16.444], [8.394, 4.509, 5.268], [8.338, 4.94, 8.518], [3.43, 1.327, 7.467], [1.965, 6.646, 8.753], [0.536, 7.417, 8.81], [6.904, 10.047, 11.52], [4.382, 4.26, 8.071], [9.566, 4.328, 9.388], [0.031, 8.687, 7.939], [7.431, 8.528, 7.515], [2.213, 9.566, 9.751], [2.893, 9.703, 12.21], [4.343, 0.762, 13.836], [0.649, 3.451, 6.19], [0.347, 5.81, 5.48], [6.984, 9.796, 9.884], [4.195, 2.248, 6.38], [9.213, 5.822, 5.795], [9.158, 5.789, 7.422], [3.668, 7.646, 15.405], [9.852, 1.128, 5.947], [9.808, 8.212, 14.385], [7.951, 2.275, 11.629], [8.248, 0.815, 6.119], [3.086, 7.684, 8.134], [8.273, 8.459, 6.1], [10.147, 2.132, 8.222], [2.279, 5.067, 11.182], [3.997, 3.427, 9.432], [3.798, 1.894, 8.939], [5.066, 4.536, 12.019], [1.223, 4.947, 12.374], [5.506, 9.48, 12.158], [9.398, 0.913, 20.466], [5.474, 9.75, 21.167], [6.867, 2.5, 14.668], [4.2, 2.607, 22.364], [5.673, 6.07, 20.854], [0.313, 9.799, 18.395], [9.691, 7.752, 19.929], [4.382, 4.206, 18.181], [0.624, 0.272, 11.606], [4.937, 6.075, 18.669], [5.773, 0.723, 16.541], [3.094, 7.632, 22.111], [8.039, 4.816, 17.727], [1.306, 4.283, 20.671], [5.567, 2.537, 20.824], [8.028, 0.87, 22.002], [0.636, 6.279, 20.654], [5.647, 9.314, 18.727], [5.552, 2.564, 18.781], [6.552, 9.011, 16.68], [2.854, 4.286, 21.973], [3.655, 9.587, 22.559], [9.169, 3.631, 20.15], [7.393, 6.803, 19.828], [0.235, 2.481, 20.931], [1.802, 0.774, 18.139], [6.273, 8.018, 21.656], [7.122, 5.858, 22.351], [4.06, 4.19, 20.328], [6.588, 4.256, 20.447], [0.891, 5.701, 15.133], [8.988, 9.391, 21.964], [1.399, 8.228, 21.201], [9.561, 3.412, 18.102], [8.224, 2.409, 16.915], [4.888, 0.752, 18.29], [8.63, 6.648, 18.272], [8.249, 7.492, 21.526], [3.185, 9.859, 18.439], [9.396, 2.54, 22.484], [3.337, 1.957, 17.705], [1.723, 2.616, 22.536], [1.824, 6.041, 22.415], [1.378, 0.624, 20.996], [4.824, 7.909, 16.541], [10.191, 9.448, 16.305], [6.969, 9.702, 14.891], [2.018, 6.92, 18.97], [10.485, 9.72, 20.402], [4.127, 7.66, 20.452], [2.768, 3.087, 15.016], [4.759, 2.379, 14.832], [6.411, 10.427, 22.742], [3.788, 7.853, 18.413], [7.49, 7.35, 16.882], [2.701, 4.717, 17.355], [8.438, 9.985, 17.0], [1.327, 6.058, 17.235], [2.366, 4.854, 14.06], [10.384, 5.407, 18.583], [8.16, 4.184, 21.849], [0.566, 2.204, 18.876], [6.691, 0.809, 20.437], [9.778, 0.658, 15.071], [8.377, 5.264, 14.852], [6.921, 2.622, 22.332], [9.552, 5.916, 21.861], [4.077, 0.811, 20.488], [4.279, 5.898, 22.373], [7.806, 0.895, 15.439], [2.953, 1.006, 22.135], [5.363, 3.913, 16.352], [9.479, 8.152, 12.422], [2.433, 7.738, 16.515], [8.228, 9.431, 12.155], [0.893, 2.03, 15.204], [3.628, 6.187, 14.756], [10.1, 7.387, 16.839], [3.934, 8.754, 14.3], [1.406, 0.36, 16.239], [9.662, 6.507, 15.028], [3.592, 5.262, 12.171], [7.325, 4.057, 15.968]]}, "structure_after_r2SCAN": {"cell_angstrom": [10.5, 10.5, 28.0], "elements": "O O O Si O O O Si Si Si O O O O Si O O O O O O O O O O Si Si O O O Si Si O Si O O Si O O O Si Si Si O Si O O Si O O O O O O O O Si O Si O O Si Si O Si O Si Si O Si O O O Hf O O Hf O O Hf O O O Hf O O Hf Hf Hf O O Hf Hf O O O Hf Hf O O O O O O O Hf O Hf Hf Hf O O O O O O O Hf O O Hf O O Hf O Hf O O O Hf Hf O Hf O O O O O O O O Hf Hf O Ga O O Sn O O O O Ga O Sn", "tags": "10011101101011011000001010011010111000100000101001110010001011000011011122122111111212222111221121222212211112121222111122112111111121211222212111111111111", "positions_angstrom": [[5.117, 3.268, 13.168], [8.244, 7.063, 5.258], [1.873, 1.411, 7.077], [0.41, 1.726, 12.101], [1.281, 2.401, 13.31], [2.388, 6.364, 10.262], [1.326, 9.439, 7.347], [7.778, 5.34, 11.4], [9.831, 2.733, 9.634], [7.905, 9.722, 8.554], [5.231, 3.587, 10.515], [9.821, 8.393, 6.536], [8.887, 6.298, 12.022], [9.372, 1.686, 12.642], [4.308, 3.884, 6.467], [0.801, 8.247, 11.666], [6.282, 5.552, 12.056], [9.495, 9.501, 8.883], [7.973, 9.884, 5.343], [5.726, 4.216, 5.743], [7.394, 2.097, 5.611], [3.8, 10.243, 7.572], [6.962, 0.967, 11.923], [7.485, 3.846, 7.66], [7.525, 5.599, 9.766], [7.238, 3.66, 6.047], [0.405, 1.994, 6.827], [0.47, 2.613, 10.763], [7.877, 3.71, 11.807], [1.698, 5.361, 7.814], [4.487, 9.368, 13.11], [2.68, 9.256, 8.194], [2.676, 3.846, 10.111], [1.798, 9.448, 11.325], [8.553, 1.891, 10.15], [7.784, 0.582, 7.673], [1.443, 4.853, 6.283], [3.001, 4.612, 5.772], [0.809, 2.857, 16.351], [8.394, 4.509, 5.268], [8.338, 4.94, 8.518], [3.43, 1.327, 7.467], [1.965, 6.646, 8.753], [0.536, 7.417, 8.81], [7.104, 9.847, 11.535], [4.382, 4.26, 8.071], [9.548, 4.286, 9.403], [0.031, 8.687, 7.939], [7.431, 8.528, 7.515], [2.295, 9.58, 9.765], [3.152, 9.448, 12.22], [4.702, 0.225, 13.984], [0.649, 3.451, 6.19], [0.347, 5.81, 5.48], [7.035, 9.722, 9.9], [4.195, 2.248, 6.38], [9.213, 5.822, 5.795], [9.158, 5.789, 7.422], [4.16, 6.992, 15.261], [9.852, 1.128, 5.947], [10.216, 7.713, 14.321], [8.098, 2.101, 11.692], [8.248, 0.815, 6.119], [3.086, 7.684, 8.134], [8.273, 8.459, 6.1], [10.147, 2.132, 8.222], [2.4, 5.046, 11.148], [4.059, 3.403, 9.406], [3.798, 1.894, 8.939], [5.233, 4.343, 11.96], [1.379, 4.855, 12.344], [5.776, 9.144, 12.158], [10.072, 0.234, 20.309], [6.149, 9.071, 21.01], [7.28, 1.932, 14.529], [4.875, 1.928, 22.208], [6.348, 5.391, 20.698], [0.946, 9.172, 18.23], [10.351, 7.091, 19.778], [5.007, 3.568, 18.053], [1.026, 0.305, 11.774], [5.591, 5.422, 18.491], [6.573, -0.014, 16.52], [3.768, 6.954, 21.954], [8.652, 4.176, 17.57], [1.98, 3.604, 20.515], [6.242, 1.858, 20.667], [8.702, 0.191, 21.846], [1.311, 5.6, 20.497], [6.254, 8.6, 18.572], [6.163, 1.894, 18.626], [7.151, 8.357, 16.492], [3.528, 3.607, 21.817], [4.329, 8.909, 22.403], [9.835, 2.951, 20.006], [8.056, 6.122, 19.681], [0.91, 1.802, 20.774], [2.442, 0.118, 17.929], [6.947, 7.34, 21.499], [7.797, 5.179, 22.195], [4.734, 3.511, 20.172], [7.262, 3.577, 20.29], [1.338, 5.175, 15.061], [9.662, 8.712, 21.808], [2.074, 7.549, 21.045], [10.156, 2.748, 17.963], [8.837, 1.793, 16.69], [5.521, 0.068, 18.142], [9.267, 6.008, 18.12], [8.923, 6.813, 21.369], [3.805, 9.196, 18.293], [10.071, 1.861, 22.327], [4.02, 1.228, 17.392], [2.397, 1.937, 22.38], [2.498, 5.362, 22.258], [2.052, -0.055, 20.839], [5.41, 7.274, 16.294], [10.779, 8.85, 16.138], [7.508, 9.062, 14.694], [2.663, 6.221, 18.854], [11.159, 9.041, 20.246], [4.802, 6.981, 20.296], [3.18, 2.52, 14.885], [5.165, 1.993, 14.67], [7.086, 9.748, 22.585], [4.425, 7.192, 18.252], [8.141, 6.712, 16.716], [3.297, 4.029, 17.29], [9.041, 9.379, 16.771], [1.927, 5.374, 17.117], [2.638, 4.294, 13.87], [10.986, 4.748, 18.455], [8.834, 3.505, 21.693], [1.226, 1.546, 18.701], [7.365, 0.13, 20.281], [10.336, 0.118, 14.845], [8.9, 4.677, 14.698], [7.596, 1.944, 22.176], [10.227, 5.237, 21.705], [4.752, 0.132, 20.332], [4.953, 5.219, 22.216], [8.317, 0.282, 15.215], [3.627, 0.327, 21.978], [5.928, 3.359, 16.198], [9.676, 7.93, 12.435], [3.019, 7.088, 16.462], [8.499, 9.277, 12.072], [1.383, 1.484, 15.083], [4.023, 5.512, 14.675], [10.714, 6.805, 16.732], [4.21, 8.127, 14.136], [1.955, -0.227, 16.04], [10.119, 5.98, 14.944], [3.76, 5.065, 12.104], [7.907, 3.439, 15.824]]}, "run_times": ["melt and quench of 2 cells with the learned potential PET-MAD, 64 runs (155 atoms): 1,915 to 4,981 s each on 4 vCPUs (AMD EPYC, Intel Xeon).", "r²SCAN relaxation, 128 runs (155 atoms): 108 to 999 s each on 16 vCPUs (AMD EPYC, Intel Xeon).", "HSE06 single point, 4 runs (155 atoms): 549 to 798 s each on 16 vCPUs (AMD EPYC, Intel Xeon)."]}